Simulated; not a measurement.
{"formula": "Sn3(PO4)F3", "space_group": "R3", "property": "second-order optical susceptibility", "method": {"name": "r²SCAN perturbation theory to third order, for the electrons at low frequency with the ions held", "program": "The DFT code, with our own scripts for the figures over directions", "known_error": "In our tests on 17 crystals with gaps over 1.5 eV in r²SCAN, a main entry was typically 15% from the one measured with infrared light and at worst 3 times it, in NaNO₂, and small entries were far rougher."}, "notes": ["The response has local fields but no excitons, and keeps r²SCAN's own gap, which is about 4.3 eV on its k-mesh, though a mesh can miss the band edges.", "d is half of χ⁽²⁾, in Voigt's notation with x along a and z along c. Symmetry, and Kleinman's at low frequency, gives the entries that aren't listed, and all change sign in the inverted crystal.", "A powder's d is Kurtz and Perry's root mean square over orientations, which ignores phase matching. The largest d is a size, without its sign.", "Where a cation has a lone pair, as Pb, Bi and Sn can, r²SCAN can greatly overstate the polar distortion, as it did in PbTiO₃ and Sn₂P₂S₆.", "The values leave out spin–orbit coupling.", "The remaining notes are on the crystal's structure and ground state.", "The gap in r²SCAN is typically 20 to 30% too narrow, by our tests."], "structure": {"cell": {"a": 11.953, "c": 4.64}, "sites": [["Sn", "9b", 0.0962, 0.5488, 0], ["P", "3a", 0, 0, 0.8362], ["O", "3a", 0, 0, 0.5008], ["O", "9b", 0.0853, 0.9447, 0.9357], ["F", "9b", 0.1315, 0.3966, 0.055]], "relaxed_in": "r²SCAN", "starting_structure": "a measured one from the Crystallography Open Database"}, "values": {"powder_d_pm_per_V": 1.0, "largest_d_with_pump_and_harmonic_polarised_alike_pm_per_V": 1.46, "light_polarised_for_that_d": "at θ = 79° from z and φ = −51° from x", "d_pm_per_V": {"d11": -1.23, "d22": 0.59, "d33": -0.55, "d31": 0.3}, "refractive_indices_for_light_polarised": {"across c": 1.838, "along c": 1.834}, "miller_ratio_pm_per_V": 0.074}, "ground_state": {"method": "r²SCAN", "program": "dft", "energy_above_hull_meV_per_atom": 0, "magnetic_order": "none"}, "notes_on_the_results": {"notes": ["Miller's ratio is the powder's d over the cube of the mean linear susceptibility. The run bounds its own numerical error at 0.01 pm/V in an entry of d."]}, "run_times": {"this_property": ["r²SCAN DFPT Raman tensors and χ⁽²⁾ with their ground state (11 atoms, 16 k-points, 108-point k-mesh for the density and further k-points of its own for the field's response): 50 s on 16 vCPUs (Intel Xeon)."]}}